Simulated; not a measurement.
{"formula": "BaV12S16", "space_group": "Cm", "property": "magnetic ordering temperature, exchange couplings and magnons", "method": {"name": "r²SCAN linear response, with a classical Monte Carlo", "program": "The DFT code and UppASD 6.0.2", "known_error": "On insulators it came within a fifth of the measured ordering temperature for 10 of 16 in our first test, but within a quarter for only 3 of 11 in a second, where it gave 0.5 to 5 times the measured one."}, "notes": ["These values belong to the calculated collinear order, which may well not be the real one, and another order would have others.", "The spins are turned slightly, with all the electrons free to relax, and the energy is mapped on E = −Σ J e·e over pairs of unit vectors, so a positive J favours parallel spins.", "The response is on a k-mesh of 64 points, with 302 empty bands and a smearing of 0.05 eV.", "The model leaves out anisotropy, which can hold a collinear order against a small gain.", "The Curie–Weiss temperature is much rougher than an ordering temperature, and can have the wrong sign where couplings compete.", "A coupling's neighbours are the number of such pairs that an atom of its first site has, on average.", "With the same couplings, quantum spins S would have mean-field and Curie–Weiss temperatures (S + 1)/S times as large as these classical ones.", "An element's sites are numbered as they come in the structure.", "The remaining notes are on the crystal's structure and ground state.", "r²SCAN can choose the wrong magnetic order, or give one to a crystal that really has none."], "caution": "Some of these results are doubtful; see the notes after them.", "structure": {"cell": {"a": 18.574, "b": 6.929, "c": 9.349, "beta": 119.55}, "sites": [["Ba", "2a", 0.0006, 0, 0.0023], ["V", "2a", 0.0643, 0, 0.4818], ["V", "2a", 0.1804, 0, 0.8755], ["V", "2a", 0.2579, 0, 0.6469], ["V", "2a", 0.5635, 0, 0.4784], ["V", "2a", 0.6766, 0, 0.8737], ["V", "2a", 0.7554, 0, 0.6407], ["V", "4b", 0.2457, 0.2534, 0.3611], ["V", "4b", 0.3182, 0.2468, 0.1246], ["V", "4b", 0.4359, 0.2494, 0.5146], ["S", "2a", 0.0244, 0, 0.6901], ["S", "2a", 0.1568, 0, 0.359], ["S", "2a", 0.3233, 0, 0.9529], ["S", "2a", 0.3338, 0, 0.3331], ["S", "2a", 0.524, 0, 0.6884], ["S", "2a", 0.6547, 0, 0.3542], ["S", "2a", 0.82, 0, 0.9514], ["S", "2a", 0.8342, 0, 0.3314], ["S", "4b", 0.1658, 0.2496, 0.6671], ["S", "4b", 0.1738, 0.2492, 0.0478], ["S", "4b", 0.3482, 0.251, 0.6509], ["S", "4b", 0.4754, 0.2505, 0.302]], "relaxed_in": "r²SCAN", "starting_structure": "a calculated one from the Materials Project"}, "values": {"curie_temperature_K": null, "mean_field_temperature_K": null, "curie_weiss_temperature_K": -707, "model_keeps_the_order": false, "magnon_bandwidth_meV": null, "mean_spins_with_what_they_induce_μB": {"V1": 2.13, "V2": 2.05, "V3": 2.04, "V4": 2.11, "V5": 2.08, "V6": 2.03, "V7": 2.04, "V8": 2.07, "V9": 2.12}, "chief_couplings": [{"pair": "V2–V8", "distance_Å": 3.0, "neighbours": 1, "spins": "opposed", "J_meV": -140.4}, {"pair": "V2–V8", "distance_Å": 3.0, "neighbours": 1, "spins": "parallel", "J_meV": 39.2}, {"pair": "V6–V7", "distance_Å": 3.05, "neighbours": 1, "spins": "opposed", "J_meV": -128.8}, {"pair": "V6–V7", "distance_Å": 3.05, "neighbours": 1, "spins": "parallel", "J_meV": 26.0}, {"pair": "V5–V8", "distance_Å": 3.07, "neighbours": 1, "spins": "opposed", "J_meV": -119.6}, {"pair": "V5–V8", "distance_Å": 3.07, "neighbours": 1, "spins": "parallel", "J_meV": 37.7}, {"pair": "V1–V9", "distance_Å": 3.09, "neighbours": 1, "spins": "opposed", "J_meV": -116.1}, {"pair": "V1–V9", "distance_Å": 3.09, "neighbours": 1, "spins": "parallel", "J_meV": 61.9}, {"pair": "V4–V9", "distance_Å": 3.09, "neighbours": 1, "spins": "opposed", "J_meV": -113.4}, {"pair": "V4–V9", "distance_Å": 3.09, "neighbours": 1, "spins": "parallel", "J_meV": 67.6}, {"pair": "V7–V9", "distance_Å": 3.09, "neighbours": 1, "spins": "opposed", "J_meV": -35.7}, {"pair": "V2–V3", "distance_Å": 3.11, "neighbours": 1, "spins": "opposed", "J_meV": -29.6}, {"pair": "V3–V7", "distance_Å": 3.11, "neighbours": 1, "spins": "opposed", "J_meV": -113.9}, {"pair": "V3–V7", "distance_Å": 3.11, "neighbours": 1, "spins": "parallel", "J_meV": 21.1}, {"pair": "V4–V6", "distance_Å": 3.11, "neighbours": 1, "spins": "opposed", "J_meV": -31.4}, {"pair": "V8–V9", "distance_Å": 3.2, "neighbours": 1, "spins": "parallel", "J_meV": -35.8}, {"pair": "V7–V8", "distance_Å": 3.11, "neighbours": 1, "spins": "opposed", "J_meV": -31.4}]}, "ground_state": {"method": "r²SCAN", "program": "dft", "energy_above_hull_meV_per_atom": 7, "magnetic_order": "ferrimagnetic"}, "notes_on_the_results": {"notes": ["In this calculation it is an insulator, with a gap of 0.36 eV. That is judged on a k-mesh, between whose points so narrow a gap may close.", "All of one atom's couplings add up to: V1 +205, V2 +220, V3 +231, V4 +216, V5 +194, V6 +250, V7 +249, V8 +201, V9 +211 meV. In such a sum each counts as positive where it favours this order. The model fades them out between 7 and 14 Å, and each sum is of the faded ones, though the chief couplings are given whole. Couplings that aren't listed change these sums markedly. Pairs that the crystal's symmetry relates have different couplings in this order, which no Heisenberg model on a rigid lattice would give. One cause may be that the order strains the cell, so that the pairs' lengths differ from those listed by up to 0.04 Å. The couplings are therefore averaged, and then add up to: V1 +33.9, V2 +38.2, V3 +86.1, V4 +37.7, V5 +33.9, V6 +83.7, V7 +93.4, V8 +32.4, V9 +35.3 meV. In the model, parallel spins lie 118 meV per spin above this order, with the structure held.", "Cooled in UppASD, the model ends in a spiral or canted state, 17 meV per spin below this order. That gain is 39.2% of the cooled state's energy. In that state the V6–V7 pairs at 3.05 Å that are parallel in this order have a mean cosine of −0.98, and the V8–V9 pairs at 3.20 Å that are parallel in this order have a mean cosine of −0.67. That is for the averaged couplings. With those that were calculated, a small turn lowers this order's energy markedly, so a canted state or another order may lie lower.", "In a classical Monte Carlo (UppASD) the cooled state orders at 62 K, against 366 K in mean field. Since that state isn't the collinear order that was calculated, neither of its temperatures is given as a value. Couplings from small turns may not hold so far from the calculated order, so they suggest only that turning some spins would lower it.", "The remaining notes are on the crystal's structure and ground state.", "Its opposed V moments are equal, as in an antiferromagnet, and it counts as ferrimagnetic only because no symmetry relates their sites.", "In its magnetic order, a distortion strains the crystal by up to 0.5% and shifts atoms by up to 0.03 Å, which is averaged out in the structure that is given.", "Without a U, the gap in r²SCAN of a compound with moments on an open d shell can be several times too narrow."]}, "run_times": {"this_property": ["r²SCAN single point (29 atoms, 36 k-points, spin-polarised, light settings): 12 s on 16 vCPUs (AMD EPYC).", "r²SCAN single point with exchange couplings (29 atoms, 64 k-points, spin-polarised): 52 min on 32 vCPUs (Intel Xeon).", "UppASD, classical Heisenberg Monte Carlo temperature scan with the model's ground state (12 spins and 1,579 couplings per cell, supercells of some thousands of spins): 51 s on 16 vCPUs (AMD EPYC).", "Together these used 28 vCPU-hours."]}}